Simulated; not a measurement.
{"formula": "Sr2Pd6SnAs", "space_group": "R-3m", "property": "Bader charges", "method": {"name": "r²SCAN, with Bader's analysis of the density", "program": "our DFT code", "known_error": "In our tests on over 100 crystals, our DFT code's and VASP's mean charges of an element differed by 0.01 e in the median, and by about 0.3 e at most, in perchlorates, where our DFT code's match a calculation with all the electrons."}, "notes": ["A Bader charge is not an oxidation state: in a salt it's usually smaller, and in an alloy it also counts how the atoms share the space.", "Our own script averages the atoms' charges, and gives any maximum of the density on a bond between two like atoms of a non-metal or metalloid to those atoms.", "Electrons between the atoms, as in an electride, count as an atom's unless the density has a maximum there.", "The values leave out spin–orbit coupling."], "structure": {"cell": {"a": 6.639, "c": 17.549}, "sites": [["Sr", "6c", 0, 0, 0.2776], ["Pd", "18h", 0.139, 0.861, 0.1166], ["Sn", "3a", 0, 0, 0], ["As", "3b", 0, 0, 0.5]], "relaxed_in": "r²SCAN", "starting_structure": "a calculated one from the Alexandria database"}, "values": {"mean_charges_e": {"Sr": 1.47, "Pd": -0.55, "Sn": 0.42, "As": -0.09}, "mean_basin_volumes_Å3": {"Sr": 21.3, "Pd": 23.4, "Sn": 22.2, "As": 17.9}}, "ground_state": {"method": "r²SCAN", "program": "our DFT code", "energy_above_hull_meV_per_atom": 87, "magnetic_order": "none"}, "run_times": {"this_property": ["Our DFT code, r²SCAN single point with Bader charges (10 atoms, 432 k-points): 62 s on 4 vCPUs (Intel Xeon)."]}}